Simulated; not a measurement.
{"formula": "NbAs2", "space_group": "C2/m", "property": "relaxed structure and formation energy", "method": {"name": "r²SCAN", "program": "dft", "known_error": "On compounds other than oxides and halides in our tests, it missed measured formation enthalpies by 0.06 eV per atom and volumes by 1.6% on average. Its competing phases and elements may have used one too. Put on one zero, their energies agreed within 0.13 meV per atom in nine of ten, but about one magnetic run in fifty ended in another state."}, "notes": ["A learned potential took the relaxation's first steps, and DFT finished it. No distortion of lower symmetry was looked for, except any that an order of spins or orbitals brings, so the crystal may be unstable against one.", "The hull is built from a list of measured and predicted phases of these elements, in the same method. Most of those were relaxed by a learned potential and then loosely by DFT, which in a few left the potential's cell as it was.", "In our tests the cohesive energies of 22 transition metals missed by 0.4 eV per atom on average, and a compound carries its elements' errors in proportion.", "The states at the Fermi level are averaged over about 0.1 eV.", "A label such as As1 counts that element's sites, in the structure's order.", "The formation energy is relative to bcc Nb and black As (not its usual form).", "Our list of phases has no other structure of this formula, so none was compared."], "values": {"formation_energy_eV_per_atom": -0.608, "energy_above_hull_meV_per_atom": 0, "cohesive_energy_eV_per_atom": 4.67, "band_gap_eV": 0.0, "states_at_fermi_level_per_eV_per_atom": 0.07, "unenhanced_sommerfeld_coefficient_mJ_per_K2_per_mol_of_atoms": 0.16, "density_g_per_cm3": 7.38, "volume_Å3_per_atom": 18.22, "magnetic_order": "none", "dimensions_of_bonding": 3, "is_polar": false, "nearest_neighbours_Å": {"As–As": 2.45, "Nb–As": 2.67}, "neighbours": {"Nb": "8 As at 2.67 to 2.75 Å and 3 Nb (1 at 3.04 and 2 at 3.42 Å)", "As1": "3 As (1 at 2.45 and 2 at 2.87 Å) and 3 Nb (2 at 2.67 and 1 at 2.68 Å)", "As2": "5 Nb (2 at 2.71, 2 at 2.74 and 1 at 2.75 Å) and 3 As (1 at 2.96 and 2 at 3.06 Å)"}, "lowest_mixture_of_other_formulas": [{"formula": "NbAs", "space_group": "I4_1md", "share_of_atoms": 0.667, "formation_energy_eV_per_atom": -0.792, "structure_is_from": "the Materials Project"}, {"formula": "As", "share_of_atoms": 0.333}], "energy_above_that_mixture_meV_per_atom": -80}, "measured": ["Measured at 295 K: a = 9.368 Å, b = 3.396 Å, c = 7.799 Å and β = 119.42° (Bensch and Heid, Acta Crystallographica C, 1995; COD 2004123). The relaxed volume is 1.2% larger. In the measured cell, the relaxed fractional coordinates put every atom within 0.03 Å of its measured place.", "The measured Sommerfeld coefficient is 0.45 mJ/K² per mole of formula units, from the specific heat, on a single crystal (Li et al., arXiv:1811.08679, 2018).", "Measured: Sommerfeld coefficient 0.15 mJ/(K² mol of atoms) (from the specific heat, on a single crystal).", "Measured: density 7.41 g/cm³ (monoclinic).", "Measured: volume 18.01 Å³/atom (295 K, diffraction)."], "structure": {"cell": {"a": 9.375, "b": 3.416, "c": 7.841, "beta": 119.47}, "sites": [["Nb", "4i", 0.1573, 0, 0.1966], ["As", "4i", 0.1406, 0, 0.5286], ["As", "4i", 0.4052, 0, 0.1051]], "relaxed_in": "r²SCAN", "before_relaxation": {"source": "a measured one from the Crystallography Open Database", "space_group": "C2/m", "cell": {"a": 9.368, "b": 3.396, "c": 7.799, "beta": 119.42}, "sites": [["Nb", "4i", 0.1574, 0, 0.1965], ["As", "4i", 0.14, 0, 0.528], ["As", "4i", 0.4059, 0, 0.1084]]}}, "notes_on_the_results": {"notes": ["Through its 8 As, Nb shares faces with 3 Nb, edges with 6 Nb, and corners with 4 Nb.", "The relaxed crystal is itself among the listed phases, one from the Materials Project, and the Materials Project or the COD lists a sample in its space group.", "No lower state came from starting with parallel spins.", "It has no gap, as the valence and conduction bands overlap, by at least 0.22 eV."]}, "run_times": {"relaxation_and_ground_state": ["r²SCAN single point, 5 runs (6 atoms): from 8 s (100 k-points, spin-polarised) to 16 s (810 k-points) on 4 vCPUs (AMD EPYC), summing to 52 s.", "r²SCAN relaxation (6 atoms, 180 k-points, 6 steps): 11 s on 4 vCPUs (AMD EPYC).", "r²SCAN relaxation (6 atoms, 384 k-points, 6 steps): 8 s on 16 vCPUs (AMD EPYC).", "r²SCAN single point with band energies, 2 runs (6 atoms, 432 k-points): 8 s (bands at 516 k-points) and 67 s (bands at 1,894 k-points) on 16 vCPUs (AMD EPYC).", "r²SCAN single point with band energies, 2 runs (6 atoms, 432 k-points): 12 s (bands at 30 k-points) and 13 s (bands at 37 k-points) on 4 vCPUs (AMD EPYC).", "Together these used 28 vCPU-minutes."]}}